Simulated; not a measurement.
{"material": "a (110) superlattice of perovskite BaTiO₃ and BaZrO₃, with 1 and 1 planes of cations in turn, stress-free", "wanted": "its permittivity, soft modes and gap, as a capacitor's dielectric", "series": ["a (110) superlattice of perovskite BaTiO₃ and another oxide, with 1 and 1 planes of cations in turn, stress-free: that oxide changes", "a (hkl) superlattice of perovskite BaTiO₃ and BaZrO₃, with 1 and 1 planes of cations in turn, stress-free: the layers' plane changes", "a (110) superlattice of perovskite BaTiO₃ and BaZrO₃, stress-free: the number of planes of each changes"], "method": "Plane-wave PAW DFT in VASP 6.6.1 (a patched build, r10), at 0 K and without spin, in a neutral periodic cell, Ba₈Ti₄Zr₄O₂₄. It has a cutoff of 600 eV, mostly the GW potentials, a correction for Pulay stress, and 8 k-points, moved a quarter of a step off Γ. The learned potential PET-MAD searched for distortions from 34 shaken starts, and PBEsol relaxed its lowest 2 minima and went on from the lowest. Each functional relaxed the atoms and the lattice itself, and went on downhill wherever a vibration at Γ was unstable, alone or with a strain, whose stiffness was taken from the learned potential. So only distortions with this cell's period were tried. Force constants are by central differences: along all 117 directions in PBEsol, and along the soft and polar ones (16 in r²SCAN+rVV10 and 16 in the LDA) in the others, with PBEsol's between the rest. Optical permittivities and Born charges are by perturbation theory, which VASP doesn't have for meta-GGAs. So each permittivity that is labelled r²SCAN+rVV10 has that functional's structure and forces, but PBEsol's optical part and Born charges on that structure. For fields of 1 MV/cm, the atoms are relaxed at fixed strain under the field's forces on their zero-field Born charges, with the symmetry that the field leaves. Gaps are on a finer mesh through Γ. A hybrid's is for the r²SCAN+rVV10 structure, as PBEsol's gap there plus the hybrid's change from it on a coarse mesh. The dielectric-dependent hybrid is PBE0 with its share of exact exchange set to 1 over PBEsol's mean optical permittivity there.", "definitions": "Permittivities are relative and at fixed strain, for one domain with classical ions at 0 K, and have no part from moving walls, hopping defects or carriers. a, b and c are the conventional axes of the ideal perovskite structure, as this cell deforms them. Where it shears them, values along a, b and c are along the three perpendicular directions that lie nearest to them. A mean is a third of the trace. A numerical range is for every force constant being 0.1 eV/Å² stiffer or softer, and a permittivity is given as over a value where a direction that carries a dipole is too flat to resolve. The permittivity between two fields is the change in electric displacement over the change in field, each applied to the relaxed cell. An axis's soft mode is the lowest transverse vibration that gives at least a tenth of the ions' permittivity along it, or else the one that gives most. Where several give about a tenth, a slight change in the forces can change which that is. A negative frequency is an imaginary one. A polar distortion is one that allows a polarisation which the ions on their ideal sites wouldn't, and may be only a dopant's off-centring. Shifts are from the nearest ideal sites, less the anions' mean shift. Their polarisation has no part from the electrons, and includes that of the atoms that move around a dopant or vacancy, which isn't ferroelectricity. Space groups hold within 0.012 Å, and coordinations are Hoppe's effective ones. A cell's framework is the bonds of the cations on Ti's sites, up to 1.3 times each one's mean length. The cell counts as its phase while it keeps most of the ideal framework's bonds, gains few others, and keeps roughly its shape, so it may be tilted, distorted, or rebuilt around a dopant.", "known_errors": ["Against measurements, where the first method is judged by marks that were set beforehand. In these checks alone, a cell with any polar distortion counts as having a 1/ε of 0, since none of the measured crystals is ferroelectric.", "1/ε of titanates and KTaO₃ at room temperature, in r²SCAN+rVV10, PBEsol and the LDA: 5 values are off by a mean 46%, 61% and 32%, or with signs −43%, −61% and −12% (mark 20%). That misses. Scored again afterwards, with each polar cell's own permittivity: 5 values are off by a mean 36%, 42% and 32%, or with signs −33%, −41% and −12%.", "1/ε of rutile, titanates and BaZrO₃ under 50 K, in r²SCAN+rVV10, PBEsol and the LDA: 6 values are off by a mean 32%, 49% and 31%, or with signs −27%, −49% and −2.7% (mark 20%). That misses.", "1/ε between undoped oxides or their axes, in r²SCAN+rVV10, PBEsol and the LDA: 20 changes are off by 23%, 24% and 26% of their mean size (mark 50%); the sign is right in 20, 20 and 20 of 20 (mark 80%). That passes. Scored again afterwards, with each polar cell's own permittivity: 20 changes are off by 24%, 26% and 26% of their mean size; the sign is right in 20, 19 and 20 of 20.", "Whether a crystal, alloy or strained film is ferroelectric when cold, in r²SCAN+rVV10, PBEsol and the LDA: it's right in 17, 15 and 17 of 19 (mark 80%). That passes.", "SrTiO₃'s permittivity between ±1 MV/cm at room temperature, from a fit that is probably extrapolated, and which of two directions in rutile a field lowers more, in r²SCAN+rVV10, PBEsol and the LDA: 1 value is off by 39%, 54% and 17%, or with signs 39%, 54% and 17% (mark 30%); the sign is right in 1, 1 and 1 of 1 (mark 100%). That misses.", "Undoped oxides' soft modes at room temperature, in r²SCAN+rVV10, PBEsol and the LDA: 11 values are off by a mean 17%, 27% and 15%, or with signs −14%, −27% and −9% (mark 15%). That misses.", "Undoped oxides' lattice constants at room temperature, in r²SCAN+rVV10, PBEsol and the LDA: 12 values are off by a mean 0.2%, 0.3% and 1.2%, or with signs −0.2%, −0.3% and −1.2% (mark 0.5%). That passes.", "Undoped oxides' optical permittivity, which for the first method is PBEsol's on its structure, in r²SCAN+rVV10, PBEsol and the LDA: 7 values are off by a mean 15%, 16% and 15%, or with signs 15%, 16% and 15% (mark 10%). That misses.", "Undoped oxides' gaps, mostly optical ones, in HSE06, the dielectric-dependent hybrid, r²SCAN+rVV10, PBEsol and the LDA: 18 values are off by a mean 8%, 6%, 29%, 42% and 40%, or with signs −2.6%, 3.0%, −29%, −42% and −40% (mark 10%); 11 changes are off by 38%, 20%, 38%, 48% and 43% of their mean size (mark 50%); the sign is right in 10, 11, 10, 9 and 10 of 11 (mark 80%). That passes.", "No superlattice has a check against measurements.", "A ferroelectric cell's permittivity is that of one frozen domain. So a dopant or strain that makes it more polar can lower it here, and yet raise it at room temperature, by bringing the Curie point nearer. No such permittivity has a check against measurements.", "A finer k-mesh moved a soft mode's force constant by up to 0.1 eV/Å² in rutile, anatase and SrTiO₃, which is about 3% of a permittivity of 100, and 30% of one of 1,000. Equivalent axes can differ by as much. Four cases were repeated whole on finer meshes, which moved their gaps by under 1%.", "In the first 63 repeats in Quantum ESPRESSO, with other potentials, PBEsol's 1/ε differed by a median 3%. Soft crystals differed more: KTaO₃'s permittivity was about 330 here and 2,500 there, and BaO's 109 and 75.", "The learned potential slightly favours polar forms. Of the first 135 cells that were searched again from another seed, two ended lower, by 1 and 4 meV per formula unit. "], "doubts": ["Some of these results are doubtful; see the notes after them."], "static_permittivity_normal_to_the_layers": {"r²SCAN+rVV10": 60.4, "PBEsol": 69.6, "LDA": 61.3}, "static_permittivity_along_a_b_c": {"r²SCAN+rVV10": [60.4, 60.4, 26.2], "PBEsol": [69.6, 69.6, 29.6], "LDA": [61.3, 61.3, 28.6]}, "mean_static_permittivity": {"r²SCAN+rVV10": 49.0, "PBEsol": 56.3, "LDA": 50.4}, "optical_permittivity_along_a_b_c": {"PBEsol on the r²SCAN+rVV10 structure": [5.48, 5.48, 5.07], "PBEsol": [5.48, 5.48, 5.08], "LDA": [5.5, 5.5, 5.12]}, "normal to the layers": {"static_permittivity's_numerical_range": {"r²SCAN+rVV10": [58.8, 62.2], "PBEsol": [67.3, 72.1], "LDA": [59.5, 63.2]}, "permittivity_between_fields_of_±1_MV_per_cm": {"r²SCAN+rVV10": 60.0, "PBEsol": 68.5, "LDA": 60.5}, "polarisation_gained_in_each_field_uC_per_cm2": {"r²SCAN+rVV10": [5.22, 5.22], "PBEsol": [5.98, 5.98], "LDA": [5.27, 5.27]}, "energy_stored_in_each_field_J_per_cm3": {"r²SCAN+rVV10": [2.6, 2.6], "PBEsol": [2.97, 2.97], "LDA": [2.59, 2.59]}}, "soft_mode_along_a_b_c_per_cm": {"r²SCAN+rVV10": [147, 147, 140], "PBEsol": [134, 134, 127], "LDA": [140, 140, 135]}, "its_share_of_the_ions'_permittivity": {"r²SCAN+rVV10": [0.29, 0.29, 0.43], "PBEsol": [0.41, 0.41, 0.51], "LDA": [0.4, 0.4, 0.5]}, "the_cell's_lowest_and_highest_optical_vibration_per_cm": {"PBEsol": [80, 791]}, "gap_eV": {"r²SCAN+rVV10": 2.85, "PBEsol": 2.41, "LDA": 2.41, "HSE06": 3.97, "dielectric-dependent hybrid": 4.13}, "dielectric-dependent_hybrid's_share_of_exact_exchange": 0.187, "space_group": {"r²SCAN+rVV10": "P4mm, with a polar distortion", "PBEsol": "P4mm, with a polar distortion", "LDA": "P4mm, with a polar distortion"}, "a_b_c_A": {"r²SCAN+rVV10": [4.066, 4.066, 4.181], "PBEsol": [4.053, 4.053, 4.169], "LDA": [4.022, 4.022, 4.127]}, "angles_deg": {"r²SCAN+rVV10": [90.0, 90.0, 90.0], "PBEsol": [90.0, 90.0, 90.0], "LDA": [90.0, 90.0, 90.0]}, "volume_per_formula_unit_A3": {"r²SCAN+rVV10": 69.13, "PBEsol": 68.48, "LDA": 66.74}, "mean_polar_shift_of_Ti_along_a_b_c_A": {"r²SCAN+rVV10": [0.0, 0.0, -0.211], "PBEsol": [0.0, 0.0, -0.214], "LDA": [0.0, 0.0, -0.202]}, "polarisation_of_the_ions'_shifts_by_formal_charges_uC_per_cm2": {"r²SCAN+rVV10": 16.2, "PBEsol": 17.3, "LDA": 16.6}, "mean_angle_at_the_anions_that_join_octahedra_deg": {"r²SCAN+rVV10": 175.4, "PBEsol": 175.1, "LDA": 175.3}, "what_explains_them_in_r²SCAN+rVV10": {"by_element": {"Ba": {"mean_bond_A": 2.899, "shortest_bond_A": 2.861, "coordination": 11.9, "largest_shift_A": 0.09, "mean_PBEsol_born_charge_along_a_b_c_e": [2.74, 2.74, 2.82]}, "Zr": {"mean_bond_A": 2.097, "shortest_bond_A": 2.074, "coordination": 6.0, "largest_shift_A": 0.05, "mean_PBEsol_born_charge_along_a_b_c_e": [6.57, 6.57, 6.03]}, "Ti": {"mean_bond_A": 1.935, "shortest_bond_A": 1.804, "coordination": 5.0, "largest_shift_A": 0.21, "mean_PBEsol_born_charge_along_a_b_c_e": [6.25, 6.25, 4.85]}, "O": {"largest_shift_A": 0.07, "mean_PBEsol_born_charge_along_a_b_c_e": [-3.05, -3.05, -2.75]}}, "framework's_bonds": {"ideal": 48, "lost": 0, "new": 0}, "valence_edge": {"over_the_mean_potential_at_the_oxygen_cores_eV": 122.03, "elements'_shares": {"O": 0.99}}, "conduction_edge": {"over_the_mean_potential_at_the_oxygen_cores_eV": 124.88, "elements'_shares": {"Ti": 0.74, "Zr": 0.21}}}, "changes": {"from": "perovskite BaTiO₃, stress-free", "1000 over the mean static permittivity": {"r²SCAN+rVV10": -0.1, "PBEsol": -0.1, "LDA": 8.7, "methods_agree_on_the_sign": "too close to tell"}, "the gap, in eV": {"r²SCAN+rVV10": 0.1, "PBEsol": 0.09, "LDA": 0.28, "HSE06": 0.1, "dielectric-dependent hybrid": 0.25, "methods_agree_on_the_sign": "yes"}}, "r²SCAN+rVV10_structure": {"cell_A": [[8.133, 0.0, 0.0], [0.0, 8.133, 0.0], [0.0, 0.0, 8.362]], "fractional_positions": {"Ba": "0.0000 0.0000 0.9947; 0.0000 0.0000 0.4947; 0.0000 0.5000 0.9947; 0.0000 0.5000 0.4947; 0.5000 0.0000 0.9947; 0.5000 0.0000 0.4947; 0.5000 0.5000 0.9947; 0.5000 0.5000 0.4947", "Zr": "0.2500 0.2500 0.2492; 0.2500 0.2500 0.7492; 0.7500 0.7500 0.2492; 0.7500 0.7500 0.7492", "Ti": "0.2500 0.7500 0.2300; 0.2500 0.7500 0.7300; 0.7500 0.2500 0.2300; 0.7500 0.2500 0.7300", "O": "0.2500 0.2500 0.0012; 0.9918 0.2500 0.2540; 0.2500 0.9918 0.2540; 0.2500 0.2500 0.5012; 0.9918 0.2500 0.7540; 0.2500 0.9918 0.7540; 0.2500 0.7500 0.0142; 0.0082 0.7500 0.2540; 0.2500 0.5082 0.2540; 0.2500 0.7500 0.5142; 0.0082 0.7500 0.7540; 0.2500 0.5082 0.7540; 0.7500 0.2500 0.0142; 0.5082 0.2500 0.2540; 0.7500 0.0082 0.2540; 0.7500 0.2500 0.5142; 0.5082 0.2500 0.7540; 0.7500 0.0082 0.7540; 0.7500 0.7500 0.0012; 0.4918 0.7500 0.2540; 0.7500 0.4918 0.2540; 0.7500 0.7500 0.5012; 0.4918 0.7500 0.7540; 0.7500 0.4918 0.7540"}}, "notes_on_the_results": {"doubts": ["In r²SCAN+rVV10, PBEsol and the LDA the cell is polar, so its permittivity may be a frozen ferroelectric's, and far from that at room temperature."]}, "run_times": ["a search with the learned potential PET-MAD, 3 runs (20 to 40 atoms): 70 to 175 s each on 16 vCPUs (AMD EPYC, Intel Xeon).", "PBEsol relaxation in VASP, 3 runs (40 atoms): 307 to 333 s each on 32 vCPUs (AMD EPYC, Intel Xeon).", "PBEsol forces on displaced atoms in VASP (40 atoms): 2,336 s on 32 vCPUs (AMD EPYC).", "r²SCAN+rVV10 relaxation in VASP (40 atoms): 1,353 s on 32 vCPUs (AMD EPYC).", "PBEsol permittivity and Born charges by perturbation theory in VASP, 2 runs (40 atoms): 2,160 to 2,534 s each on 32 vCPUs (AMD EPYC).", "r²SCAN+rVV10 forces on displaced atoms in VASP, 2 runs (40 atoms): 1,119 to 1,171 s each on 32 vCPUs (AMD EPYC).", "r²SCAN+rVV10 relaxation under constant forces in VASP (40 atoms): 1,716 s on 32 vCPUs (AMD EPYC).", "r²SCAN+rVV10 levels on a fine mesh in VASP (40 atoms): 1,234 s on 32 vCPUs (AMD EPYC).", "PBEsol relaxation under constant forces in VASP (40 atoms): 329 s on 32 vCPUs (AMD EPYC).", "PBEsol levels on a fine mesh in VASP, 2 runs (40 atoms): 712 to 738 s each on 32 vCPUs (AMD EPYC).", "LDA relaxation in VASP (40 atoms): 390 s on 32 vCPUs (Intel Xeon).", "LDA forces on displaced atoms in VASP (40 atoms): 399 s on 32 vCPUs (Intel Xeon).", "LDA permittivity and Born charges by perturbation theory in VASP (40 atoms): 1,339 s on 32 vCPUs (AMD EPYC).", "LDA relaxation under constant forces in VASP (40 atoms): 678 s on 32 vCPUs (AMD EPYC).", "LDA levels on a fine mesh in VASP (40 atoms): 500 s on 32 vCPUs (AMD EPYC).", "HSE06 single point in VASP, 3 runs (20 to 40 atoms): 317 to 1,188 s each on 32 vCPUs (AMD EPYC).", "dielectric-dependent hybrid single point in VASP (40 atoms): 829 s on 32 vCPUs (AMD EPYC).", "PBEsol relaxation in VASP, 8 runs (20 atoms): 161 to 1,376 s each on 16 vCPUs (AMD EPYC, Intel Xeon).", "PBEsol forces on displaced atoms in VASP, 3 runs (20 atoms): 767 to 1,087 s each on 16 vCPUs (AMD EPYC).", "r²SCAN+rVV10 relaxation in VASP, 3 runs (20 atoms): 628 to 1,271 s each on 16 vCPUs (AMD EPYC, Intel Xeon).", "PBEsol permittivity and Born charges by perturbation theory in VASP, 2 runs (20 atoms): 784 to 1,120 s each on 16 vCPUs (AMD EPYC, Intel Xeon).", "r²SCAN+rVV10 forces on displaced atoms in VASP, 4 runs (20 atoms): 716 to 1,099 s each on 16 vCPUs (AMD EPYC).", "LDA relaxation in VASP, 2 runs (20 atoms): 174 to 296 s each on 16 vCPUs (AMD EPYC, Intel Xeon).", "LDA forces on displaced atoms in VASP, 2 runs (20 atoms): 508 to 547 s each on 16 vCPUs (AMD EPYC).", "PBEsol levels on a fine mesh in VASP, 2 runs (20 atoms): 147 to 291 s each on 16 vCPUs (AMD EPYC, Intel Xeon)."]}